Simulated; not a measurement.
{"formula": "Sc2Fe2Ge2C", "space_group": "C2/m", "property": "orbital make-up of the electronic states", "method": {"name": "r²SCAN, with Löwdin's projections of the states", "program": "our DFT code", "known_error": "In our tests on 61 crystals, our DFT code and VASP agreed within 0.05 eV on a centre and 1 point on a share nine times in ten, but another choice of orbitals often changes a share by 10 to 60% of itself, and typically moves a centre by 0.1 eV, or by 0.3 for an early metal's d and 0.7 for a metal's p."}, "notes": ["Our DFT code projects the states on free atoms' orbitals, made orthogonal by Löwdin's method, and our own script averages over energy, so counts and shares are approximate.", "A shell's centre is the mean energy of the middle 80% of its filled states, over all its element's atoms, and its marks are the means around their 10% and 90% points. Its count includes its share of the bonds, so a formally empty shell has one too.", "Energies are from the Fermi level, and states are counted down to −12 eV, or −17 for Sc 3d, Ge 4s, Ge 4p and C 2p. A shell may have gaps between its marks, so its centre is a mean and needn't be a level. Weight in a distant band can pull a mark far out, and the centre too.", "Densities of states are of both spins, and are converged to about 5%, except beside narrow peaks and in dips. Those at the Fermi level are averaged over about 0.1 eV, so beside a steep edge they take in its tail.", "The rest of the states lies in shells that aren't named, such as most elements' outer s, or in no orbital, as between the atoms. Most metals' empty p shells aren't projected on, so their neighbours' counts and shares take in part of that weight.", "The d shell of Sc is wide enough to take in part of the neighbours' states, so its weight in the filled states and at the Fermi level can be too high.", "The remaining notes are on the crystal's structure and ground state.", "r²SCAN can give a metal moments that are too large, or that the real one lacks, and can choose the wrong order."], "structure": {"cell": {"a": 10.391, "b": 3.583, "c": 6.722, "beta": 124.36}, "sites": [["Sc", "4i", 0.4391, 0, 0.7249], ["Fe", "4i", 0.2003, 0, 0.0764], ["Ge", "4i", 0.1442, 0, 0.6589], ["C", "2a", 0, 0, 0]], "relaxed_in": "r²SCAN", "starting_structure": "a calculated one, made by putting other elements into a structure from the Materials Project or the Crystallography Open Database and relaxing it with the learned potential PET-OMat"}, "values": {"filled_shells": {"Sc 3d": {"electrons_per_atom": 1.9, "centre_eV": -2.42, "lower_mark_eV": null, "upper_mark_eV": -0.4}, "Fe 3d": {"electrons_per_atom": 6.7, "centre_eV": -2.86, "lower_mark_eV": -4.8, "upper_mark_eV": -0.9}, "Ge 4s": {"electrons_per_atom": 1.4, "centre_eV": -9.3, "lower_mark_eV": -11.0, "upper_mark_eV": -5.0}, "Ge 4p": {"electrons_per_atom": 3.2, "centre_eV": -3.37, "lower_mark_eV": -6.4, "upper_mark_eV": -1.0}, "C 2p": {"electrons_per_atom": 3.5, "centre_eV": -3.68, "lower_mark_eV": -5.2, "upper_mark_eV": -1.3}}, "states_at_the_fermi_level_per_eV_per_atom": 0.35, "mean_states_per_eV_per_atom_in_ranges_from_the_fermi_level": {"−1.5 to 0 eV": 0.56, "−0.3 to 0 eV": 0.45, "0 to 0.3 eV": 0.29, "0 to 1.5 eV": 0.58}, "shares_at_the_fermi_level_percent": {"Fe 3d": 36, "Sc 3d": 34, "Ge 4p": 19, "C 2p": 5, "Ge 4s": 1, "the rest": 5}, "states_at_the_fermi_level_per_eV_per_atom_of_its_element": {"Sc 3d": 0.42, "Fe 3d": 0.44, "Ge 4s": 0.012, "Ge 4p": 0.23, "C 2p": 0.12}}, "ground_state": {"method": "r²SCAN", "program": "our DFT code", "energy_above_hull_meV_per_atom": 0, "magnetic_order": "antiferromagnetic"}, "notes_on_the_results": {"notes": ["Part of Sc 3d lies far down, among the s bands, which pull its lower mark down to −7.6 eV, so that isn't given as a value.", "Within 1.5 eV of the Fermi level the density of states, per eV and atom and averaged over about 0.1 eV, is highest (0.93) at +1.20 eV. Within 1.5 eV of the Fermi level it is lowest (0.27) at +0.20 eV."]}, "run_times": {"this_property": ["Our DFT code, r²SCAN single point with density of states (14 atoms, 400 k-points, 2,527-point k-mesh for the density of states, spin-polarised): 3.6 min on 16 vCPUs (AMD EPYC)."]}}